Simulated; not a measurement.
{"material": "ZrB₂ on 6H-SiC(000-1)", "family": "contacts to silicon carbide", "design": {"semiconductor": "6H-SiC", "face": "(000-1)", "contact": "ZrB2"}, "name": "ZrB₂ on 6H-SiC(000-1)", "semiconductor": "6H-SiC", "semiconductor_face": "(000-1)", "contact": "ZrB2", "contact_structure": "AlB₂ type", "contact_space_group": "P6/mmm", "spin": "none, so any magnetic order is left out", "terminating_element": null, "segregated_element": null, "method": "Periodic cells of alternating semiconductor and contact, each with two interfaces and its own orientation of the contact, which takes the strain. The learned potential PET-MAD chose each cell's endings and arrangement. Our DFT code then relaxed all but the semiconductor's middle in r²SCAN (PAW, 480 eV). A barrier joins r²SCAN's Fermi level to the bulk's HSE06 band edges through the electrostatic potential in that middle, with spin–orbit coupling in the valence edge. It is the named face's, and the interface energy is the mean of that face's and the opposite one's. The interface energy is against the bulk semiconductor and the strained contact, whose strain energy is the learned potential's, at the chemical potentials given, which are in the middle of any range that is left free, and against the pure element for any added atoms. That with no reservoir has each cell at the potentials that favour it least, of those that the two crystals allow. A relaxation has settled once its forces are under 0.12 eV/Å and the next step promises under 0.03 eV, or once they are under 0.35 eV/Å and two steps have gained under 0.03 eV.", "check_against_measurements": {"summary": "This method failed its comparison with measurements on such contacts. Against 8 published barriers of cleanly laid or reacted contacts on bare 6H-SiC, it was 0.39 eV off (root mean square), and 0.18 eV too high on average. Seven more, on oxygen-covered 3C-SiC, were 0.71 eV too low. Over all 15, the difference between two contacts was 0.51 eV off, which is worse than the 0.41 eV of predicting none, and had the right sign in only 12 of 23 pairs that differ by 0.2 eV or more. Most compounds, and interface energies, are unchecked. The calculated gaps are 0.11 to 0.14 eV under the measured ones in Hara's thesis (Kyoto University). So these values are this method's, and aren't known to be a real contact's.", "properties": {}}, "notes": ["with one cell, the barrier is that of the arrangement found, and another search could give a different one", "on this polar face the barrier is rough, as the potential's slope in the semiconductor's middle is followed in a straight line to the face", "every interface is clean and at 0 K; the search lets the outer 3 to 4 Å of each crystal mix, which for a reactive metal can take up most or all of the contact, as that may be only 11 Å thick", "the search is short and can miss the lowest arrangement, and the barriers have no image lowering or band bending", "the k-mesh is shifted to leave out the zone's centre, so states at a band's very edge aren't sampled; a negative barrier means that the Fermi level lies in the band, and its size is rough", "VASP supplied the band edges' small steps from the k-mesh to the true extrema, and the spin–orbit shift", "the search could add or remove outer atoms, so the element that meets the contact needn't be the one that usually ends this face"], "electron_barrier_eV": 0.33, "hole_barrier_eV": 2.58, "hse06_band_gap_eV": 2.91, "interface_energy_J_per_m2": 1.42, "interface_energy_with_no_reservoir_J_per_m2": 2.98, "values_are": "means over the cells", "cells_without_a_result": 0, "barrier_standard_error_eV": 0.27, "barrier_standard_error_is": "from the 0.27 eV by which such a contact's cells usually scatter", "chemical_potentials_against_the_elements_eV": {"Si": -0.36, "C": -0.36, "Zr": -1.6, "B": -0.8}, "cells": [{"contact_face": "(0001)", "contact_strains_percent": [-2.9, -2.9], "area_angstrom2": 24.6, "formula": "C27B24Si27Zr15", "electron_barrier_eV": 0.33, "hole_barrier_eV": 2.58, "interface_energy_J_per_m2": 1.42, "rough_electron_barrier_at_the_opposite_face_eV": 0.91, "k_mesh": [6, 6, 1], "largest_force_eV_per_angstrom": 0.054, "relaxation_settled": true, "thickest_mixed_layer_angstrom": 0.0, "contact_atoms": 39, "contact_atoms_over_3.6_angstrom_from_the_semiconductors": 30, "structure_from_the_learned_potential": {"lattice_angstrom": [[4.615, 2.664, 0.0], [-4.615, 2.664, 0.0], [0.003, -1.779, 39.102]], "species": ["B", "B", "B", "B", "B", "B", "Zr", "Zr", "Zr", "Si", "Si", "Si", "C", "C", "C", "Si", "Si", "Si", "C", "C", "C", "Si", "Si", "Si", "C", "C", "C", "Si", "Si", "Si", "C", "C", "C", "Si", "Si", "Si", "C", "C", "C", "Si", "Si", "Si", "C", "C", "C", "Si", "Si", "Si", "C", "C", "C", "Si", "Si", "Si", "C", "C", "C", "Si", "Si", "Si", "C", "C", "C", "Zr", "Zr", "Zr", "B", "B", "B", "B", "B", "B", "Zr", "Zr", "Zr", "B", "B", "B", "B", "B", "B", "Zr", "Zr", "Zr", "B", "B", "B", "B", "B", "B", "Zr", "Zr", "Zr"], "cartesian_positions_angstrom": [[0.001, 1.778, -14.286], [-1.538, 4.443, -14.286], [-3.076, 1.778, -14.286], [1.539, 2.666, -14.285], [-1.538, 2.666, -14.285], [-4.614, 2.666, -14.285], [1.539, 0.891, -12.496], [-1.538, 0.891, -12.496], [0.0, 3.555, -12.496], [-0.001, 1.778, -10.347], [1.538, 4.442, -10.347], [-1.54, 4.442, -10.347], [-3.078, 3.554, -9.765], [3.076, 3.554, -9.765], [-0.001, 3.554, -9.765], [1.539, 0.889, -7.858], [-1.539, 0.889, -7.858], [0.0, 3.554, -7.859], [0.0, 0.0, -7.258], [-1.538, 2.665, -7.257], [1.538, 2.665, -7.257], [-1.537, 2.665, -5.344], [0.002, 0.002, -5.346], [1.54, 2.665, -5.345], [1.54, 0.889, -4.726], [-1.537, 0.888, -4.727], [0.001, 3.554, -4.727], [1.538, 0.888, -2.831], [-1.538, 0.888, -2.831], [0.0, 3.553, -2.831], [0.0, 1.776, -2.204], [1.538, 4.441, -2.204], [-1.538, 4.441, -2.204], [0.0, 1.776, -0.317], [1.538, 4.441, -0.317], [-1.538, 4.441, -0.317], [-1.538, 2.664, 0.307], [0.0, 0.0, 0.307], [1.538, 2.664, 0.307], [-1.538, 2.664, 2.2], [0.0, 0.0, 2.2], [1.538, 2.664, 2.2], [0.0, 1.776, 2.831], [1.538, 4.441, 2.831], [-1.538, 4.441, 2.831], [0.0, 1.773, 4.714], [1.538, 4.439, 4.714], [-1.538, 4.438, 4.714], [1.539, 0.886, 5.349], [-1.539, 0.886, 5.349], [0.0, 3.549, 5.349], [-1.538, 0.884, 7.223], [0.0, 3.548, 7.224], [1.538, 0.884, 7.224], [-1.538, 2.66, 7.858], [1.539, 2.66, 7.858], [-0.0, -0.005, 7.858], [-1.537, 2.662, 9.736], [1.539, 2.662, 9.736], [0.001, -0.002, 9.736], [-1.538, 0.885, 10.403], [0.001, 3.55, 10.403], [-3.076, 3.55, 10.403], [-1.537, 4.438, 12.204], [0.001, 1.773, 12.204], [-3.076, 1.773, 12.204], [0.001, 3.548, 13.95], [-3.075, 3.548, 13.95], [-1.537, 0.884, 13.95], [-4.613, 2.66, 13.96], [-1.536, 2.66, 13.96], [1.54, 2.66, 13.96], [0.003, 1.773, 15.754], [-3.074, 1.773, 15.754], [-1.536, 4.438, 15.754], [-4.612, 2.662, 17.574], [1.541, 2.662, 17.574], [-1.536, 2.662, 17.574], [-1.536, 0.884, 17.572], [0.003, 3.549, 17.572], [-3.074, 3.549, 17.572], [0.003, 1.774, 19.387], [-3.073, 1.774, 19.387], [-1.535, 4.439, 19.387], [-4.612, 2.663, 21.202], [1.542, 2.663, 21.202], [-1.535, 2.663, 21.202], [-1.535, 0.886, 21.201], [0.003, 3.55, 21.201], [-3.073, 3.55, 21.201], [0.004, 1.776, 23.014], [-3.073, 1.776, 23.014], [-1.534, 4.44, 23.014]]}, "structure_relaxed_in_r2scan": {"lattice_angstrom": [[4.615, 2.664, 0.0], [-4.615, 2.664, 0.0], [0.004, -1.78, 39.168]], "species": ["B", "B", "B", "B", "B", "B", "Zr", "Zr", "Zr", "Si", "Si", "Si", "C", "C", "C", "Si", "Si", "Si", "C", "C", "C", "Si", "Si", "Si", "C", "C", "C", "Si", "Si", "Si", "C", "C", "C", "Si", "Si", "Si", "C", "C", "C", "Si", "Si", "Si", "C", "C", "C", "Si", "Si", "Si", "C", "C", "C", "Si", "Si", "Si", "C", "C", "C", "Si", "Si", "Si", "C", "C", "C", "Zr", "Zr", "Zr", "B", "B", "B", "B", "B", "B", "Zr", "Zr", "Zr", "B", "B", "B", "B", "B", "B", "Zr", "Zr", "Zr", "B", "B", "B", "B", "B", "B", "Zr", "Zr", "Zr"], "cartesian_positions_angstrom": [[-0.0, 1.777, -14.373], [-1.539, 4.442, -14.373], [-3.077, 1.777, -14.373], [1.538, 2.666, -14.366], [-1.539, 2.666, -14.366], [-4.616, 2.666, -14.366], [1.538, 0.889, -12.61], [-1.539, 0.889, -12.61], [-0.0, 3.554, -12.61], [-0.0, 1.777, -10.383], [1.538, 4.442, -10.383], [-1.538, 4.441, -10.383], [-3.077, 3.553, -9.744], [3.076, 3.553, -9.744], [0.0, 3.553, -9.744], [1.538, 0.889, -7.868], [-1.538, 0.889, -7.868], [0.0, 3.554, -7.868], [0.0, 0.001, -7.24], [-1.538, 2.666, -7.241], [1.539, 2.665, -7.241], [-1.538, 2.664, -5.351], [0.0, 0.0, -5.351], [1.538, 2.665, -5.351], [1.539, 0.888, -4.715], [-1.538, 0.888, -4.715], [-0.0, 3.553, -4.714], [1.538, 0.888, -2.831], [-1.538, 0.888, -2.831], [0.0, 3.553, -2.831], [0.0, 1.776, -2.204], [1.538, 4.441, -2.204], [-1.538, 4.441, -2.204], [0.0, 1.776, -0.317], [1.538, 4.441, -0.317], [-1.538, 4.441, -0.317], [-1.538, 2.664, 0.307], [0.0, 0.0, 0.307], [1.538, 2.664, 0.307], [-1.538, 2.664, 2.2], [0.0, 0.0, 2.2], [1.538, 2.664, 2.2], [0.0, 1.776, 2.831], [1.538, 4.441, 2.831], [-1.538, 4.441, 2.831], [0.001, 1.776, 4.718], [1.539, 4.441, 4.718], [-1.538, 4.441, 4.718], [1.539, 0.888, 5.347], [-1.538, 0.888, 5.347], [0.001, 3.553, 5.347], [-1.537, 0.889, 7.234], [0.002, 3.553, 7.234], [1.54, 0.889, 7.234], [-1.537, 2.665, 7.858], [1.54, 2.665, 7.858], [0.002, 0.001, 7.858], [-1.536, 2.664, 9.752], [1.541, 2.663, 9.752], [0.002, -0.001, 9.752], [-1.536, 0.888, 10.398], [0.003, 3.552, 10.398], [-3.075, 3.552, 10.398], [-1.536, 4.438, 12.206], [0.003, 1.773, 12.206], [-3.074, 1.773, 12.206], [0.003, 3.55, 13.961], [-3.074, 3.55, 13.961], [-1.536, 0.886, 13.961], [-4.612, 2.661, 13.962], [-1.536, 2.661, 13.962], [1.541, 2.661, 13.962], [0.003, 1.774, 15.763], [-3.074, 1.774, 15.763], [-1.535, 4.438, 15.763], [-4.612, 2.662, 17.568], [1.541, 2.662, 17.568], [-1.535, 2.662, 17.568], [-1.535, 0.886, 17.564], [0.003, 3.55, 17.564], [-3.074, 3.55, 17.564], [0.003, 1.774, 19.369], [-3.074, 1.774, 19.369], [-1.535, 4.438, 19.369], [-4.612, 2.662, 21.179], [1.542, 2.662, 21.179], [-1.535, 2.662, 21.179], [-1.535, 0.885, 21.178], [0.003, 3.55, 21.178], [-3.073, 3.55, 21.178], [0.003, 1.774, 22.985], [-3.073, 1.774, 22.985], [-1.535, 4.438, 22.985]]}}], "notes_on_the_results": {"notes": ["the search could add or remove atoms at the chemical potentials given, as if from a reservoir, and the interface energy includes what that gained; had the two crystals been their only source, with pure elements left over, the same cells would give 2.98 J/m², or less if those elements reacted in turn"]}, "run_times": ["structure search with the learned potential PET-MAD, 3 runs (93 to 242 atoms): 580 to 1,133 s each on 16 vCPUs (AMD EPYC).", "r²SCAN relaxation in our DFT code (93 atoms): 134 s on 16 vCPUs (AMD EPYC).", "r²SCAN single point in our DFT code (93 atoms): 291 s on 16 vCPUs (Intel Xeon)."]}